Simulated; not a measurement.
{"formula": "SiB6", "space_group": "Pm-3m", "property": "cell", "units": {"volume": "Å³ per atom", "a": "Å"}, "notes": ["A calculated cell leaves out zero-point and thermal expansion, unless its method names them.", "The starting structure is a calculated one from the Materials Project, with 7 atoms in the primitive cell.", "A method without structure_from relaxed the crystal itself. Its time sums all of its runs on this crystal, with any search of magnetic orders. A method with structure_from starts from that ground state, whose runs its time leaves out, and so does one with relaxed_again_from, which then relaxes the crystal by its own method. Runs on elements and free atoms, which many crystals share, are mostly left out too. Machines differ, so like runs' times can differ severalfold. K-points are counted before symmetry."], "caution": "Some of these results are doubtful; see the notes after them.", "calculated": {"the local density approximation": [{"method": "LDA", "program": "our DFT code", "values": {"volume": 9.72, "a": 4.082}, "vCPU_hours": 0.061, "longest_run": "Our DFT code, LDA relaxation (7 atoms, 256 k-points, 7 steps): 7 s on 4 vCPUs (Intel Xeon)"}], "GGAs": [{"method": "AM05", "program": "VASP 6.6.1", "values": {"volume": 9.92, "a": 4.11}}, {"method": "BLYP", "program": "our DFT code", "values": {"volume": 10.32, "a": 4.165}, "vCPU_hours": 0.084, "longest_run": "Our DFT code, BLYP single point with band energies (7 atoms, 686 k-points, bands at 339 k-points): 10 s on 4 vCPUs (Intel Xeon)"}, {"method": "PBE", "program": "our DFT code", "values": {"volume": 10.08, "a": 4.133}, "vCPU_hours": 0.07, "longest_run": "Our DFT code, PBE single point with band energies (7 atoms, 686 k-points, bands at 119 k-points): 7 s on 4 vCPUs (Intel Xeon)"}, {"method": "PBEsol", "program": "our DFT code", "values": {"volume": 9.94, "a": 4.112}, "vCPU_hours": 0.071, "longest_run": "Our DFT code, PBEsol relaxation (7 atoms, 9×9×9 k-mesh, 5 steps): 7 s on 4 vCPUs (Intel Xeon)"}, {"method": "revPBE", "program": "our DFT code", "values": {"volume": 10.22, "a": 4.152}, "vCPU_hours": 0.079, "longest_run": "Our DFT code, revPBE single point with band energies (7 atoms, 686 k-points, bands at 345 k-points): 10 s on 4 vCPUs (Intel Xeon)"}, {"method": "RPBE", "program": "our DFT code", "values": {"volume": 10.26, "a": 4.157}, "vCPU_hours": 0.083, "longest_run": "Our DFT code, RPBE single point with band energies (7 atoms, 686 k-points, bands at 345 k-points): 10 s on 4 vCPUs (Intel Xeon)"}], "GGAs with dispersion forces": [{"method": "BEEF-vdW", "program": "VASP 6.6.1", "values": {"volume": 10.13, "a": 4.14}}, {"method": "optB86b-vdW", "program": "VASP 6.6.1", "values": {"volume": 10.1, "a": 4.134}}, {"method": "optB88-vdW", "program": "VASP 6.6.1", "values": {"volume": 10.13, "a": 4.139}}, {"method": "PBE+D3", "program": "our DFT code", "caution": "Some of these results are doubtful; see the notes after them.", "values": {"volume": 9.85, "a": 4.101}, "vCPU_hours": 0.064, "longest_run": "Our DFT code, PBE+D3 single point with band energies (7 atoms, 500 k-points, bands at 80 k-points): 6 s on 4 vCPUs (Intel Xeon)"}, {"method": "rev-vdW-DF2", "program": "VASP 6.6.1", "values": {"volume": 10.06, "a": 4.13}}, {"method": "revPBE+D3", "program": "our DFT code", "caution": "Some of these results are doubtful; see the notes after them.", "values": {"volume": 9.77, "a": 4.089}, "vCPU_hours": 0.064, "longest_run": "Our DFT code, revPBE+D3 relaxation (7 atoms, 9×9×9 k-mesh, 4 steps): 6 s on 4 vCPUs (Intel Xeon)"}, {"method": "rVV10", "program": "VASP 6.6.1", "values": {"volume": 10.17, "a": 4.145}}, {"method": "vdW-DF-cx", "program": "VASP 6.6.1", "values": {"volume": 10.09, "a": 4.134}}, {"method": "vdW-DF2", "program": "VASP 6.6.1", "values": {"volume": 10.4, "a": 4.175}}, {"method": "vdW-DF3-opt2", "program": "VASP 6.6.1", "values": {"volume": 10.02, "a": 4.125}}], "meta-GGAs": [{"method": "LAK", "program": "VASP 6.6.1", "values": {"volume": 10.19, "a": 4.148}}, {"method": "MS2", "program": "VASP 6.6.1", "values": {"volume": 9.93, "a": 4.111}}, {"method": "revTPSS", "program": "VASP 6.6.1", "values": {"volume": 9.96, "a": 4.116}}, {"method": "r²SCAN", "program": "our DFT code", "values": {"volume": 10.06, "a": 4.13}, "vCPU_hours": 0.063, "longest_run": "Our DFT code, r²SCAN single point with band energies (7 atoms, 500 k-points, bands at 80 k-points): 7 s on 4 vCPUs (Intel Xeon)"}, {"method": "r²SCAN", "program": "VASP 6.6.1", "values": {"volume": 10.05, "a": 4.128}}, {"method": "r²SCAN+D3", "program": "our DFT code", "caution": "Some of these results are doubtful; see the notes after them.", "values": {"volume": 9.95, "a": 4.115}, "vCPU_hours": 0.071, "longest_run": "Our DFT code, r²SCAN+D3 relaxation (7 atoms, 256 k-points, 6 steps): 7 s on 4 vCPUs (Intel Xeon)"}, {"method": "r²SCAN+D4", "program": "our DFT code", "values": {"volume": 9.97, "a": 4.117}, "vCPU_hours": 0.07, "longest_run": "Our DFT code, r²SCAN+D4 single point (7 atoms, 128 k-points, spin-polarised): 7 s on 4 vCPUs (Intel Xeon)"}, {"method": "r²SCAN+rVV10", "program": "our DFT code", "values": {"volume": 10.03, "a": 4.126}, "vCPU_hours": 0.081, "longest_run": "Our DFT code, r²SCAN+rVV10 single point (7 atoms, 128 k-points, spin-polarised): 7 s on 4 vCPUs (Intel Xeon)"}, {"method": "SCAN", "program": "VASP 6.6.1", "values": {"volume": 9.96, "a": 4.116}}], "hybrid functionals": [{"method": "B3LYP", "program": "our DFT code", "values": {"volume": 10.12, "a": 4.138}, "vCPU_hours": 0.13, "longest_run": "Our DFT code, B3LYP relaxation (7 atoms, 108 k-points, 5 steps): 8 s on 16 vCPUs (AMD EPYC)"}, {"method": "HSE06", "program": "our DFT code", "values": {"volume": 9.95, "a": 4.114}, "vCPU_hours": 0.18, "longest_run": "Our DFT code, HSE06 relaxation (7 atoms, 108 k-points, 5 steps): 12 s on 16 vCPUs (Intel Xeon)"}, {"method": "HSE06+D3", "program": "our DFT code", "caution": "Some of these results are doubtful; see the notes after them.", "values": {"volume": 9.72, "a": 4.083}, "vCPU_hours": 0.15, "longest_run": "Our DFT code, r²SCAN+rVV10 single point (7 atoms, 128 k-points, spin-polarised): 7 s on 4 vCPUs (Intel Xeon)"}, {"method": "HSEsol", "program": "our DFT code", "values": {"volume": 9.85, "a": 4.101}, "vCPU_hours": 0.18, "longest_run": "Our DFT code, HSEsol relaxation (7 atoms, 108 k-points, 5 steps): 14 s on 16 vCPUs (AMD EPYC)"}, {"method": "PBE0", "program": "our DFT code", "values": {"volume": 9.94, "a": 4.113}, "vCPU_hours": 0.23, "longest_run": "Our DFT code, PBE0 relaxation (7 atoms, 108 k-points, 5 steps): 29 s on 16 vCPUs (Intel Xeon)"}, {"method": "r²SCAN0", "program": "our DFT code", "values": {"volume": 9.93, "a": 4.112}, "vCPU_hours": 0.23, "longest_run": "Our DFT code, r²SCAN0 relaxation (7 atoms, 108 k-points, 6 steps): 30 s on 16 vCPUs (Intel Xeon)"}, {"method": "r²SCANh", "program": "our DFT code", "values": {"volume": 10.01, "a": 4.122}, "vCPU_hours": 0.14, "longest_run": "Our DFT code, r²SCANh relaxation (7 atoms, 108 k-points, 5 steps): 10 s on 16 vCPUs (Intel Xeon)"}]}, "without_a_value": [{"methods": ["OFR2 in VASP"], "why": "Our set-up doesn't run it."}], "notes_on_the_results": {"notes": ["This cubic structure comes from an early report, and calculations find it mechanically unstable. Real SiB₆ is a far larger, disordered orthorhombic crystal."], "notes_on_several_methods": [{"methods": ["PBE+D3", "revPBE+D3", "r²SCAN+D3", "HSE06+D3"], "note": "D3's coefficients change steeply with this crystal's size, which may have given it a false cell, energy, modulus or magnetic order."}]}}